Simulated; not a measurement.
{"formula": "VCrNi14", "space_group": "P4/mmm", "property": "electric field gradients and quadrupole couplings", "method": {"name": "r²SCAN", "program": "our DFT code", "known_error": "In our tests on 74 crystals, none a known magnet or with a U, 83 quadrupole couplings lay typically 10% from the measured ones, but small ones can be far off, and in four salts with nearly degenerate d orbitals Fe's Mössbauer splittings were mostly 1.6 to 3 times too large."}, "notes": ["The gradients are for atoms at rest. Vzz is the tensor's principal value of largest size. A coupling is the size of eQVzz/h, for the isotope's tabulated quadrupole moment Q (Stone, IAEA, INDC(NDS)-0833, 2021). A site's number counts its element's sites in the structure's order.", "The gradients are those of the magnetic state, whose order, uneven filling of the orbitals or slight distortion can give a site a gradient or an asymmetry that the structure's symmetry forbids. Where it makes a site's atoms differ, the largest is given. An NQR line leaves out the hyperfine field of that order, which would split it.", "The remaining notes are on the crystal's structure and ground state.", "r²SCAN puts the magnetic metals Cr, Fe and Co too low in energy beside many of their compounds, so one that has been made can seem unstable, most of all where that element is among its competing phases.", "r²SCAN can give a metal moments that are too large, or that the real one lacks, and can choose the wrong order."], "caution": "Some of these results are doubtful; see the notes after them.", "structure": {"cell": {"a": 4.953, "c": 6.998}, "sites": [["V", "1a", 0, 0, 0], ["Cr", "1c", 0.5, 0.5, 0], ["Ni", "1b", 0, 0, 0.5], ["Ni", "1d", 0.5, 0.5, 0.5], ["Ni", "2e", 0, 0.5, 0.5], ["Ni", "2f", 0, 0.5, 0], ["Ni", "8r", 0.2493, 0.2493, 0.2518]], "relaxed_in": "r²SCAN", "starting_structure": "a calculated one from the Alexandria database"}, "values": {"sites": {"V": {"Vzz_1e21_V_per_m2": -0.18, "asymmetry": 0.0, "Vzz_axis": "along c", "isotope": "51V", "quadrupole_coupling_size_MHz": 0.225, "highest_NQR_line_MHz": 0.048}, "Cr": {"Vzz_1e21_V_per_m2": 1.08, "asymmetry": 0.0, "isotope": "53Cr", "quadrupole_coupling_size_MHz": 3.91, "highest_NQR_line_MHz": 1.95}, "Ni1": {"Vzz_1e21_V_per_m2": -3.14, "asymmetry": 0.0, "isotope": "61Ni", "quadrupole_coupling_size_MHz": 12.3, "highest_NQR_line_MHz": 6.14}, "Ni2": {"Vzz_1e21_V_per_m2": -2.12, "asymmetry": 0.0, "isotope": "61Ni", "quadrupole_coupling_size_MHz": 8.3, "highest_NQR_line_MHz": 4.15}, "Ni3": {"Vzz_1e21_V_per_m2": 1.2, "asymmetry": 0.15, "isotope": "61Ni", "quadrupole_coupling_size_MHz": 4.7, "highest_NQR_line_MHz": 2.36}, "Ni4": {"Vzz_1e21_V_per_m2": -1.82, "asymmetry": 0.76, "isotope": "61Ni", "quadrupole_coupling_size_MHz": 7.14, "highest_NQR_line_MHz": 3.9}, "Ni5": {"Vzz_1e21_V_per_m2": 0.45, "asymmetry": 0.82, "isotope": "61Ni", "quadrupole_coupling_size_MHz": 1.77, "highest_NQR_line_MHz": 0.978}}}, "ground_state": {"method": "r²SCAN", "program": "our DFT code", "energy_above_hull_meV_per_atom": 29, "magnetic_order": "ferrimagnetic", "kind_of_order_is_decided_in_this_method": false}, "notes_on_the_results": {"notes": ["By Löwdin's projections, V's d orbitals hold 3.94 electrons, and dxy + dx²−y² − (dxz + dyz)/2 − dz² is 0.00, with z along the axis of Vzz. These counts move charge from anions to cations, so they compare only between sites with like neighbours, and to about 0.03 electron. A positive imbalance makes Vzz more positive, but uneven p orbitals, which aren't counted, often outweigh it.", "The gradient at Ni1, Ni2, Ni3, Ni4 and Ni5 is less sure than the known error says. In our repeats of gradients over 0.3 × 10²¹ V/m² that passed our other checks, our DFT code's and VASP's sizes differed by over a quarter at 17 of 48 sites of Ni and 12 of 44 of Ir, against 4% of all others.", "At Cr, Ni1, Ni2, Ni3, Ni4 and Ni5, a coarser mesh of k-points may change the gradient by up to a quarter, or by 0.04 × 10²¹ V/m² where it is small.", "Where the asymmetry is near 1, Vzz's sign and axis say little.", "The remaining notes are on the crystal's structure and ground state.", "The magnetic order is undecided, since the lowest states are too close to rank with confidence."]}, "run_times": {"this_property": ["Our DFT code, r²SCAN single point with electric field gradients, 2 runs (16 atoms, spin-polarised): 1.8 min (490 k-points) and 3.0 min (1,134 k-points) on 16 vCPUs (Intel Xeon).", "Our DFT code, r²SCAN single point (16 atoms, 1,200 k-points, spin-polarised): 4.7 min on 16 vCPUs (Intel Xeon).", "Together these used 2.5 vCPU-hours."]}}